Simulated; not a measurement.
{"formula": "C14H14N4O6", "space_group": "P-1", "property": "band gap", "method": {"name": "HSE06, without phonons or spin–orbit coupling, but for the values that name the coupling", "program": "dft", "known_error": ""}, "notes": ["Coordinates of k are in the reciprocal axes of the conventional cell."], "values": {"band_gap_eV": 3.43, "gap_type": "indirect", "valence_top_at": "zone-boundary point k = (0, 0.5, 0.5)", "conduction_bottom_at": "zone-boundary point k = (0.5, 0.5, 0.5)", "least_direct_gap_eV": 3.48, "least_direct_gap_at": "zone-boundary point k = (0.5, 0.5, 0.5)", "band_gap_with_spin_orbit_eV": 3.43}, "structure": {"cell": {"a": 3.597, "b": 7.402, "c": 12.347, "alpha": 86.08, "beta": 88.9, "gamma": 82.75}, "sites": [["C", "2i", -0.003, 0.3657, 0.2245], ["C", "2i", 0.0692, 0.7078, 0.289], ["C", "2i", 0.0693, 0.423, 0.6421], ["C", "2i", 0.1293, 0.4918, 0.1506], ["C", "2i", 0.1674, 0.6653, 0.1832], ["C", "2i", 0.2995, 0.8041, 0.1014], ["C", "2i", 0.4503, 0.9301, 0.5467], ["H", "2i", 0.0385, 0.7714, 0.7947], ["H", "2i", 0.0951, 0.8387, 0.3201], ["H", "2i", 0.1665, 0.3952, 0.5608], ["H", "2i", 0.2006, 0.6887, 0.6122], ["H", "2i", 0.2065, 0.4542, 0.0693], ["H", "2i", 0.4334, 0.9665, 0.2211], ["H", "2i", 0.4925, 0.9514, 0.913], ["O", "2i", 0.3115, 0.7923, 0.517], ["O", "2i", 0.2962, 0.777, 0.0035], ["O", "2i", 0.4895, 0.0405, 0.3576], ["N", "2i", 0.099, 0.5891, 0.6747], ["N", "2i", 0.4112, 0.9518, 0.1401]], "relaxed_in": "r²SCAN+rVV10", "starting_structure": "a measured one from the Crystallography Open Database"}, "ground_state": {"method": "r²SCAN+rVV10", "program": "dft", "energy_above_hull_meV_per_atom": 183, "band_gap_eV": 2.22, "magnetic_order": "none"}, "notes_on_the_results": {"notes": ["Spin–orbit coupling doesn't change the gap in r²SCAN on this structure, and so is taken not to change HSE06's.", "The remaining notes are on the crystal's structure and ground state.", "Its volume ends 6% smaller than in the measured structure from which it began. The calculation leaves out thermal and zero-point expansion."]}, "run_times": {"this_property": ["HSE06 single point with band energies (38 atoms, 30 k-points, bands at 6 k-points): 37 s on 16 vCPUs (Intel Xeon).", "r²SCAN single point, 2 runs (38 atoms): 4 s (30 k-points) and 24 s (128 k-points) on 16 vCPUs.", "r²SCAN single point with band energies, 2 runs (38 atoms, 30 k-points): 11 s (bands at 45 k-points) and 19 s (bands at 139 k-points) on 16 vCPUs (Intel Xeon).", "r²SCAN+SOC single point with band energies (38 atoms, 30 k-points, with a search for the band edges over many further k-points): 43 s on 16 vCPUs (Intel Xeon).", "Together these used 37 vCPU-minutes.", "Of these, the runs added for a study of the band edges with spin–orbit coupling (methods run: r²SCAN, r²SCAN+SOC) used 27 vCPU-minutes.", "A calculation may also rest on runs that weren't added for it."]}}